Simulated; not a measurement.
{"formula": "BaPtP", "space_group": "P-6m2", "property": "electric field gradients and quadrupole couplings", "method": {"name": "r²SCAN", "program": "dft", "known_error": "In our tests on 74 crystals, 83 quadrupole couplings of various elements lay typically 10% from the measured ones, and within 25% four times in five, though small ones can be far off."}, "notes": ["The gradients are for atoms at rest. Vzz is the tensor's principal value of largest size. A coupling is the size of eQVzz/h, for the isotope's tabulated quadrupole moment Q (Stone, IAEA, INDC(NDS)-0833, 2021).", "Spin–orbit coupling is left out, which can move the gradients at and beside Pt. In our tests it moved some heavy elements' by next to nothing, and Bi's in Bi₂Se₃ by over half."], "caution": "Some of these results are doubtful; see the notes after them.", "values": {"sites": {"Ba": {"Vzz_1e21_V_per_m2": -13.1, "asymmetry": 0.0, "Vzz_axis": "along c", "isotope": "137Ba", "quadrupole_coupling_size_MHz": 74.9, "highest_NQR_line_MHz": 37.5}, "Pt": {"Vzz_1e21_V_per_m2": null}, "P": {"Vzz_1e21_V_per_m2": -5.3, "asymmetry": 0.0}}}, "structure": {"cell": {"a": 4.159, "c": 4.855}, "sites": [["Ba", "1a", 0, 0, 0], ["Pt", "1d", "1/3", "2/3", 0.5], ["P", "1f", "2/3", "1/3", 0.5]], "relaxed_in": "r²SCAN", "starting_structure": "a calculated one from the Alexandria database"}, "ground_state": {"method": "r²SCAN", "program": "dft", "energy_above_hull_meV_per_atom": 73, "magnetic_order": "none"}, "notes_on_the_results": {"notes": ["In 10²¹ V/m², Vzz comes out as +26.0 (asymmetry 0.00) at Pt. That isn't given as a value, since it's what is left of large parts that cancel, on which our codes have disagreed.", "At P, a coarser mesh of k-points may change the gradient by up to a quarter, or by 0.04 × 10²¹ V/m² where it is small.", "The remaining notes are on the crystal's structure and ground state.", "The crystal lies 73 meV per atom above another structure of this formula, one from the Materials Project in space group P2_13."]}, "run_times": {"this_property": ["r²SCAN single point with electric field gradients (3 atoms, 16,767 k-points): 26 s on 16 vCPUs (Intel Xeon).", "r²SCAN single point with electric field gradients (3 atoms, 6,800 k-points): 21 s on 4 vCPUs (Intel Xeon).", "Together these used 8.3 vCPU-minutes."]}}